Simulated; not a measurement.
{"material": "amorphous SiO₂/largely crystalline HfO₂ with an oxide layer of 75% Ta and 25% Dy", "family": "dipole layers between amorphous silica and largely crystalline hafnia", "design": {"dopant": "Dy", "codopant": "Ta", "share": 75}, "added_cations_1e14_per_cm2": {"Dy": 1.81, "Ta": 5.44}, "method": "Learned potentials made this structure. NEP89 quenched the two films, and PET-MAD relaxed them, and then, with every mass set to 25 u, melted the middle of the stack at 5000 K, held it at 3200 K for 4.5 ps, cooled it to 1400 K in 9 ps and then to 100 K, and relaxed it. r²SCAN in our DFT code at 500 eV (PAW, Γ point, dipole correction) then relaxed it for up to 12 steps, towards 0.12 eV/Å. Atoms tagged 0 stayed where the potentials put them, and those tagged 2 moved as one body. The undoped stacks' and crystalline oxides' values were calculated beforehand in our DFT code, with the same PAW files. A threshold shift is the vacuum step of a blank, which is the same stack with a layer of HfO₂, less this stack's. The learned potential is poor for open 4f shells, so it melted Y in place of Dy, and only the DFT relaxation tells the two apart. There Dy is trivalent, with its 4f electrons held in the core, so their levels are left out of the gap.", "check_against_measurements": "This method missed its check: for six elements, differences between mean shifts were 0.32 V off, where 0.25 was allowed and predicting no change gives 0.44. That supports a large change's direction, and not its size. The other quantities are unchecked. Measured with Dy alone, in other stacks: about −0.25 V from a 1 nm cap, of which an unknown share reached the interface (Van Elshocht et al., Journal of Vacuum Science and Technology B 27, 209, 2009).", "limits": "There is no silicon channel, gate metal or fixed charge, and the layer was put at the interface by hand. The potentials have no explicit long-range electrostatics. PET-MAD's energies favour large dipoles more than r²SCAN's do, so it probably exaggerates differences between layers. The slab's free faces can set its gap. The melt's height is fixed by an assumed volume for each oxide, which the added thickness mostly repeats.", "note": "This is one small glass. Its step scatters from glass to glass by 0.6 to 1.2 V, depending on the layer, so only the mean of many is a prediction. A state's shares are as our DFT code divides it among the atoms, and another division would give other shares.", "caution": "Some of these results are doubtful; see the notes after them.", "zero_of_the_shifts": "The blank only adds HfO₂ to HfO₂, which should shift nothing, yet its vacuum step lies 0.26 ± 0.05 V from that of the stack with no layer, for an unknown cause. So the zero of these shifts is unsure by about that much, and those from the blank were mostly more negative than the measured ones. This layer's mean shift is negative from the blank and positive from the stack with no layer, so the calculation doesn't show which way it moves a threshold.", "threshold_shift_of_all_cells_V": {"mean": -0.129, "standard_error": 0.079, "cells": 127, "mean_from_the_stack_with_no_layer": 0.136}, "r2SCAN": {"vacuum_step_hafnia_less_silica_eV": -1.386, "slab_gap_eV": 3.871, "highest_filled_state_shares": {"O": 0.95, "Si": 0.0, "Hf": 0.05, "Ta": 0.0, "Dy": 0.0}, "lowest_empty_state_shares": {"O": 0.37, "Si": 0.0, "Hf": 0.05, "Ta": 0.56, "Dy": 0.01}, "threshold_shift_V": -0.475, "largest_force_left_eV_per_angstrom": 0.108, "dopants": {"Dy": {"effective_coordination_number": 5.58, "oxygen_bond_angstrom": 2.276, "share_of_its_oxygens_on_Si": 0.33, "share_of_its_oxygens_on_Hf": 0.5}, "Ta": {"effective_coordination_number": 5.06, "oxygen_bond_angstrom": 1.943, "share_of_its_oxygens_on_Si": 0.19, "share_of_its_oxygens_on_Hf": 0.58}}, "Si_O_Si_bridges": 44, "oxygens_on_one_Si": 8, "O_O_bonds": 0}, "structure_from_the_learned_potentials": {"cell_angstrom": [10.5, 10.5, 30.0], "elements": "O O O O Si O Si O O O O O Si O O Si Si Si O Si Si O O O Si O Si O O Si O O O Si O O O O O Si Si O O Si O O O O O Si Si O O O O O O Si Si O Si O O O Si Si O O Si O O Si O Hf Hf O O O O O O O O O O O O Hf O O Hf Hf O O O Hf Hf O O Hf O Hf Hf O Hf Hf Hf Hf O O Hf O Hf O O O O O O O O O O Hf O O O O Hf Hf Hf Hf O O O O Hf O Hf O O Hf O O Ta O O O O Ta Ta Ta Ta O O O Ta O Dy O O O O O O O O O Dy O", "tags": "01001111001000010100011011110001001000001110110010001011111100011010110121211222221112211222122211121112112111222212111121112122211212222221211111111111111111111111111111", "positions_angstrom": [[7.958, 3.794, 7.821], [6.09, 8.48, 10.185], [5.118, 6.359, 5.521], [9.864, 5.05, 6.27], [2.944, 9.625, 9.782], [0.934, 2.882, 10.04], [4.489, 3.943, 10.429], [7.583, 9.215, 12.076], [9.252, 0.925, 7.972], [0.346, 1.408, 5.839], [4.428, 5.442, 11.071], [6.62, 9.999, 7.835], [1.799, 3.466, 8.783], [5.679, 4.941, 7.61], [5.818, 0.955, 5.662], [0.218, 7.912, 12.185], [1.825, 1.175, 6.517], [7.106, 7.883, 11.274], [1.164, 7.209, 6.728], [4.845, 2.131, 6.213], [5.746, 4.946, 5.977], [6.018, 3.724, 9.856], [6.314, 1.23, 12.455], [1.703, 10.051, 6.522], [1.012, 1.354, 10.614], [4.097, 7.158, 13.113], [9.295, 7.231, 14.545], [4.348, 2.901, 11.653], [5.318, 7.782, 7.851], [0.31, 5.913, 7.302], [3.46, 8.271, 6.176], [2.195, 5.053, 16.261], [8.858, 8.914, 9.001], [5.643, 9.071, 8.784], [3.043, 9.568, 13.651], [2.117, 8.838, 8.601], [7.311, 4.863, 5.512], [4.976, 3.59, 5.461], [1.847, 2.175, 7.805], [2.095, 8.552, 7.003], [9.409, 7.504, 9.57], [0.043, 9.473, 12.466], [7.806, 0.565, 10.287], [9.296, 1.217, 6.343], [9.543, 7.08, 12.966], [3.3, 3.801, 9.341], [4.357, 10.012, 9.102], [9.771, 6.56, 8.327], [6.44, 6.798, 12.256], [6.4, 3.652, 8.294], [5.002, 7.804, 6.251], [8.697, 2.614, 5.767], [0.16, 7.63, 10.594], [8.28, 0.032, 5.793], [10.349, 0.356, 10.122], [8.854, 0.912, 12.786], [3.139, 8.708, 11.1], [9.0, 0.039, 9.299], [7.566, 0.368, 11.913], [1.62, 7.436, 12.787], [6.719, 10.214, 6.198], [3.318, 1.574, 5.939], [5.481, 2.404, 7.723], [0.9, 1.45, 12.231], [10.39, 0.464, 13.053], [8.514, 4.124, 6.325], [2.358, 0.576, 10.191], [6.064, 8.851, 5.573], [5.03, 6.029, 12.447], [8.188, 6.974, 10.476], [1.253, 4.799, 8.034], [3.004, 8.305, 12.692], [6.277, 2.397, 22.716], [9.126, 9.491, 20.202], [7.742, 2.395, 24.108], [5.427, 2.528, 19.202], [10.213, 4.257, 20.873], [1.024, 5.898, 22.719], [1.025, 9.402, 22.715], [1.027, 2.401, 22.725], [9.0, 9.411, 22.518], [3.788, 7.651, 24.474], [7.735, 0.223, 19.575], [10.0, 8.526, 15.15], [7.303, 9.889, 14.723], [6.594, 4.143, 24.538], [3.752, 9.412, 22.519], [1.725, 0.507, 18.559], [8.84, 1.154, 15.944], [3.787, 4.149, 24.485], [5.164, 7.646, 23.009], [7.747, 5.894, 24.107], [6.858, 1.95, 17.254], [1.35, 7.65, 24.527], [9.003, 2.398, 22.526], [5.158, 0.648, 23.008], [6.521, 4.049, 18.51], [1.617, 10.22, 16.704], [10.359, 1.467, 18.231], [10.408, 0.651, 23.01], [8.41, 2.983, 19.161], [6.282, 7.242, 19.219], [3.975, 9.333, 20.332], [6.6, 7.646, 24.534], [3.641, 5.81, 20.301], [6.015, 0.615, 18.722], [7.747, 9.399, 24.104], [3.763, 2.369, 20.386], [10.187, 0.585, 20.933], [1.976, 9.52, 20.002], [2.497, 5.898, 24.104], [6.274, 9.397, 22.719], [2.495, 2.399, 24.113], [9.034, 4.15, 24.481], [0.001, 9.353, 18.602], [1.343, 0.648, 24.537], [0.062, 3.955, 17.301], [1.463, 7.336, 17.325], [5.602, 9.142, 19.105], [5.151, 5.594, 18.925], [9.034, 0.647, 24.483], [10.399, 7.755, 20.801], [4.567, 4.122, 21.005], [9.258, 6.011, 20.342], [6.591, 0.648, 24.533], [4.927, 0.654, 20.925], [3.785, 0.651, 24.481], [1.346, 4.152, 24.539], [10.412, 7.65, 23.006], [10.125, 2.392, 20.154], [10.15, 10.063, 16.353], [10.411, 4.147, 23.013], [7.972, 7.807, 20.144], [9.001, 5.9, 22.522], [9.039, 7.652, 24.475], [3.754, 5.895, 22.522], [2.496, 9.402, 24.103], [3.752, 2.403, 22.527], [5.159, 4.144, 23.013], [7.807, 4.393, 16.929], [6.276, 5.894, 22.722], [8.992, 2.704, 17.259], [4.996, 7.465, 20.904], [1.753, 2.068, 19.978], [0.47, 5.734, 16.879], [0.429, 0.548, 14.575], [10.063, 6.34, 18.508], [6.73, 2.913, 14.625], [5.94, 10.205, 16.782], [6.777, 1.101, 15.461], [7.015, 8.664, 16.193], [5.106, 2.629, 13.387], [1.323, 7.742, 19.194], [8.42, 9.053, 17.214], [3.484, 2.785, 14.236], [7.487, 5.439, 19.64], [3.276, 3.791, 17.104], [5.361, 4.771, 13.473], [6.538, 5.16, 15.392], [5.041, 1.012, 14.709], [9.932, 5.941, 15.332], [3.743, 0.499, 18.87], [6.242, 7.148, 17.084], [3.097, 4.052, 18.915], [1.669, 6.07, 20.068], [5.107, 4.135, 16.747], [7.696, 7.158, 14.923], [3.284, 7.668, 19.193], [2.705, 0.739, 14.944], [2.681, 2.06, 16.945]]}, "structure_after_r2SCAN": {"cell_angstrom": [10.5, 10.5, 30.0], "elements": "O O O O Si O Si O O O O O Si O O Si Si Si O Si Si O O O Si O Si O O Si O O O Si O O O O O Si Si O O Si O O O O O Si Si O O O O O O Si Si O Si O O O Si Si O O Si O O Si O Hf Hf O O O O O O O O O O O O Hf O O Hf Hf O O O Hf Hf O O Hf O Hf Hf O Hf Hf Hf Hf O O Hf O Hf O O O O O O O O O O Hf O O O O Hf Hf Hf Hf O O O O Hf O Hf O O Hf O O Ta O O O O Ta Ta Ta Ta O O O Ta O Dy O O O O O O O O O Dy O", "tags": "01001111001000010100011011110001001000001110110010001011111100011010110121211222221112211222122211121112112111222212111121112122211212222221211111111111111111111111111111", "positions_angstrom": [[7.958, 3.794, 7.821], [6.074, 8.459, 10.182], [5.118, 6.359, 5.521], [9.864, 5.05, 6.27], [2.954, 9.594, 9.795], [0.955, 2.858, 10.052], [4.487, 3.875, 10.428], [7.596, 9.115, 12.061], [9.252, 0.925, 7.972], [0.346, 1.408, 5.839], [4.391, 5.355, 11.096], [6.62, 9.999, 7.835], [1.799, 3.466, 8.783], [5.679, 4.941, 7.61], [5.818, 0.955, 5.662], [0.21, 7.808, 12.171], [1.825, 1.175, 6.517], [7.08, 7.808, 11.249], [1.164, 7.209, 6.728], [4.845, 2.131, 6.213], [5.746, 4.946, 5.977], [6.018, 3.71, 9.855], [6.274, 1.069, 12.47], [1.703, 10.051, 6.522], [1.014, 1.327, 10.631], [4.096, 7.049, 13.125], [9.286, 7.014, 14.506], [4.363, 2.8, 11.631], [5.318, 7.782, 7.851], [0.31, 5.913, 7.302], [3.46, 8.271, 6.176], [2.174, 4.791, 16.272], [8.858, 8.914, 9.001], [5.643, 9.071, 8.784], [3.03, 9.433, 13.647], [2.117, 8.838, 8.601], [7.311, 4.863, 5.512], [4.976, 3.59, 5.461], [1.847, 2.175, 7.805], [2.095, 8.552, 7.003], [9.392, 7.494, 9.562], [0.025, 9.369, 12.46], [7.798, 0.523, 10.298], [9.296, 1.217, 6.343], [9.55, 6.932, 12.925], [3.306, 3.77, 9.331], [4.357, 10.012, 9.102], [9.771, 6.56, 8.327], [6.422, 6.701, 12.216], [6.4, 3.652, 8.294], [5.002, 7.804, 6.251], [8.697, 2.614, 5.767], [0.144, 7.586, 10.575], [8.28, 0.032, 5.793], [10.346, 0.346, 10.121], [8.825, 0.804, 12.808], [3.162, 8.642, 11.09], [8.998, 0.034, 9.299], [7.554, 0.263, 11.914], [1.623, 7.322, 12.738], [6.719, 10.214, 6.198], [3.318, 1.574, 5.939], [5.481, 2.404, 7.723], [0.867, 1.374, 12.253], [10.364, 0.355, 13.049], [8.514, 4.124, 6.325], [2.358, 0.533, 10.232], [6.064, 8.851, 5.573], [5.029, 5.92, 12.459], [8.161, 6.925, 10.427], [1.253, 4.799, 8.034], [3.007, 8.188, 12.668], [6.229, 2.073, 22.71], [9.095, 9.177, 20.196], [7.694, 2.071, 24.103], [5.368, 2.21, 19.177], [10.165, 3.935, 20.865], [0.976, 5.574, 22.713], [0.977, 9.078, 22.71], [0.979, 2.077, 22.72], [8.952, 9.087, 22.512], [3.74, 7.327, 24.469], [7.71, -0.097, 19.543], [9.994, 8.306, 15.122], [7.223, 9.655, 14.699], [6.546, 3.819, 24.532], [3.704, 9.088, 22.514], [1.684, 0.193, 18.56], [8.774, 0.901, 15.924], [3.739, 3.825, 24.48], [5.116, 7.322, 23.003], [7.699, 5.57, 24.102], [6.808, 1.684, 17.243], [1.302, 7.326, 24.522], [8.955, 2.074, 22.521], [5.11, 0.324, 23.002], [6.491, 3.739, 18.523], [1.581, 9.974, 16.682], [10.32, 1.173, 18.207], [10.36, 0.327, 23.005], [8.367, 2.673, 19.148], [6.253, 6.937, 19.198], [3.937, 9.015, 20.317], [6.552, 7.322, 24.528], [3.612, 5.498, 20.303], [5.98, 0.304, 18.712], [7.699, 9.075, 24.099], [3.723, 2.05, 20.379], [10.161, 0.27, 20.918], [1.945, 9.192, 19.988], [2.449, 5.574, 24.099], [6.226, 9.073, 22.713], [2.447, 2.075, 24.107], [8.986, 3.826, 24.476], [-0.038, 9.048, 18.598], [1.295, 0.324, 24.531], [0.031, 3.67, 17.253], [1.407, 7.06, 17.307], [5.556, 8.83, 19.076], [5.127, 5.298, 18.929], [8.986, 0.323, 24.477], [10.368, 7.445, 20.795], [4.55, 3.796, 20.989], [9.224, 5.696, 20.334], [6.543, 0.324, 24.528], [4.897, 0.333, 20.916], [3.737, 0.327, 24.476], [1.298, 3.828, 24.534], [10.364, 7.326, 23.0], [10.082, 2.08, 20.146], [10.112, 9.838, 16.325], [10.363, 3.823, 23.008], [7.951, 7.495, 20.119], [8.953, 5.576, 22.516], [8.991, 7.328, 24.469], [3.706, 5.571, 22.516], [2.448, 9.078, 24.097], [3.704, 2.079, 22.521], [5.111, 3.82, 23.007], [7.773, 4.117, 16.944], [6.228, 5.57, 22.717], [8.961, 2.429, 17.246], [4.969, 7.158, 20.892], [1.715, 1.762, 19.962], [0.432, 5.453, 16.833], [0.393, 0.388, 14.579], [10.057, 6.011, 18.507], [6.674, 2.722, 14.634], [5.904, 9.942, 16.769], [6.703, 0.866, 15.446], [6.966, 8.404, 16.15], [5.071, 2.49, 13.381], [1.285, 7.42, 19.182], [8.387, 8.784, 17.153], [3.439, 2.618, 14.209], [7.459, 5.135, 19.638], [3.258, 3.528, 17.112], [5.364, 4.638, 13.465], [6.523, 4.944, 15.434], [4.981, 0.836, 14.702], [9.914, 5.704, 15.274], [3.699, 0.18, 18.873], [6.231, 6.865, 17.053], [3.048, 3.773, 18.921], [1.642, 5.759, 20.079], [5.079, 3.89, 16.757], [7.69, 6.928, 14.885], [3.248, 7.342, 19.183], [2.65, 0.568, 14.945], [2.682, 1.794, 16.953]]}, "notes_on_the_results": {"known_limit": "Where our DFT code holds a lanthanide's 4f shell in the core, it uses pslibrary's PAW files with an added f projector. That projector was set by agreement with VASP, so a repeat in VASP isn't wholly independent. "}, "run_times": ["melt and quench of 2 cells with the learned potential PET-MAD, 64 runs (170 atoms): 2,599 to 6,915 s each on 4 vCPUs (AMD EPYC, Intel Xeon).", "r²SCAN relaxation in our DFT code, 128 runs (170 atoms): 125 to 1,267 s each on 16 vCPUs (AMD EPYC, Intel Xeon).", "HSE06 single point in our DFT code, 4 runs (170 atoms): 543 to 1,200 s each on 16 vCPUs (AMD EPYC, Intel Xeon)."]}